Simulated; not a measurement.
{"formula": "La3SbSe2", "space_group": "Immm", "property": "relaxed structure and formation energy", "method": {"name": "r²SCAN+rVV10", "program": "dft", "known_error": "On compounds with a large volume per atom in our tests, it missed measured formation enthalpies by 0.06 eV per atom and volumes by 1.7% on average. Its competing phases and elements may have used one too. Put on one zero, their energies agreed within 0.13 meV per atom in nine of ten, but about one magnetic run in fifty ended in another state."}, "notes": ["A learned potential took the relaxation's first steps, and DFT finished it. No distortion of lower symmetry was looked for, except any that an order of spins or orbitals brings, so the crystal may be unstable against one.", "The values with spin–orbit coupling rest on a further run, with no atom moved. All the others leave it out.", "The hull is built from a list of measured and predicted phases of these elements, in the same method. Most of those were relaxed by a learned potential and then loosely by DFT, which in a few left the potential's cell as it was.", "The states at the Fermi level are averaged over about 0.1 eV.", "A label such as La1 counts that element's sites, in the structure's order.", "The formation energy is relative to double hcp La, rhombohedral Sb and trigonal Se.", "Our list of phases has no other structure of this formula, so none was compared."], "values": {"formation_energy_eV_per_atom": -2.02, "energy_above_hull_meV_per_atom": 8, "cohesive_energy_eV_per_atom": 5.5, "band_gap_eV": 0.0, "states_at_fermi_level_per_eV_per_atom": 0.49, "unenhanced_sommerfeld_coefficient_mJ_per_K2_per_mol_of_atoms": 1.15, "density_g_per_cm3": 6.35, "volume_Å3_per_atom": 30.35, "magnetic_order": "none", "formation_energy_with_spin_orbit_eV_per_atom": -2.021, "band_gap_with_spin_orbit_eV": 0.0, "states_at_fermi_level_with_spin_orbit_per_eV_per_atom": 0.49, "dimensions_of_bonding": 3, "is_polar": false, "nearest_neighbours_Å": {"La–Se": 3.08, "La–Sb": 3.13}, "neighbours": {"La1": "4 Se at 3.10 Å and 2 Sb at 3.13 Å", "La2": "4 Se (2 at 3.08 and 2 at 3.13 Å) and 2 Sb at 3.18 Å [LaSe₄, with angles of 91, 92 and 176°]", "Sb": "6 La (2 at 3.13 and 4 at 3.18 Å) [octahedron]", "Se": "6 La (2 at 3.08, 2 at 3.10 and 2 at 3.13 Å) [SeLa₆ octahedron]"}, "lowest_mixture_of_other_formulas": [{"formula": "LaSe", "space_group": "Fm-3m", "share_of_atoms": 0.5, "formation_energy_eV_per_atom": -2.274, "structure_is_from": "the Materials Project"}, {"formula": "La3Sb2Se", "space_group": "Fddd", "share_of_atoms": 0.5, "formation_energy_eV_per_atom": -1.783, "structure_is_from": "Alexandria"}], "energy_above_that_mixture_meV_per_atom": 8}, "structure": {"cell": {"a": 4.418, "b": 6.254, "c": 13.18}, "sites": [["La", "2a", 0, 0, 0], ["La", "4i", 0, 0, 0.3269], ["Sb", "2d", 0.5, 0, 0.5], ["Se", "4j", 0.5, 0, 0.1645]], "relaxed_in": "r²SCAN+rVV10", "before_relaxation": {"source": "a calculated one from the Alexandria database", "space_group": "Immm", "cell": {"a": 4.423, "b": 6.265, "c": 13.255}, "sites": [["La", "2a", 0, 0, 0], ["La", "4i", 0, 0, 0.3266], ["Sb", "2d", 0.5, 0, 0.5], ["Se", "4j", 0.5, 0, 0.1646]]}}, "notes_on_the_results": {"notes": ["Through its 4 Se, La1 shares edges with 4 La, and corners with 12 La (La–Se–La 91 to 180°). Through its 4 Se, La2 shares edges with 5 La, and corners with 10 La (La–Se–La 91 to 180°). That count leaves out Sb.", "The relaxed crystal is itself among the listed phases, one from Alexandria.", "No lower state came from starting with parallel spins."]}, "run_times": {"relaxation_and_ground_state": ["The learned potential PET-MAD, first guess at the structure, which DFT may not use (6 atoms): 10 s on 4 vCPUs (Intel Xeon).", "r²SCAN+rVV10 single point, 5 runs (6 atoms): from 6 s (48 k-points, spin-polarised) to 38 s (480 k-points) on 4 vCPUs, summing to 77 s.", "r²SCAN+rVV10 relaxation, 2 runs (6 atoms): 28 s (192 k-points, 5 steps) and 54 s (480 k-points, 4 steps) on 4 vCPUs (Intel Xeon).", "r²SCAN+rVV10 single point with band energies (6 atoms, 243 k-points, bands at 220 k-points): 36 s on 4 vCPUs (Intel Xeon).", "r²SCAN+rVV10 single point with density of states (6 atoms, 135 k-points, 1,080-point k-mesh for the density of states): 14 s on 4 vCPUs (AMD EPYC 9R45).", "r²SCAN+rVV10+SOC single point with density of states (6 atoms, 135 k-points, 1,080-point k-mesh for the density of states): 76 s on 4 vCPUs (AMD EPYC 9R45).", "Together these used 20 vCPU-minutes."]}}